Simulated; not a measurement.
{"formula": "LiVI4", "space_group": "P-1", "property": "effective masses", "method": {"name": "r²SCAN+U+rVV10 without spin–orbit coupling or phonons, as the bare bands' conductivity masses, averaged over each edge's carriers at 300 K", "program": "The DFT code and BoltzTraP2 26.3.1"}, "notes": ["The layers lie in the ac plane.", "A carrier's mass is the harmonic mean over directions.", "The distance to the next band is the least at one k-point, among the states within 0.1 eV of the edge.", "A density-of-states mass is that of one band with both spins which would hold as many carriers.", "The moments are held in their order, which a real crystal may have lost at 300 K. Another order, even of nearly the same energy, can halve or double a heavy mass.", "These masses can depend strongly on the U, and with the same U two codes differed by a quarter in one of our tests. Real carriers in such a crystal may hop as small polarons, which are left out.", "Coordinates of k are in the reciprocal axes of the conventional cell.", "The remaining notes are on the crystal's structure and ground state.", "In our tests on five chlorides and bromides, the gap in r²SCAN with a U was up to 1.5 eV too narrow.", "With spin–orbit coupling a gap in r²SCAN+U+rVV10 is usually too narrow, so it needn't be nearer the real one than the gap without.", "r²SCAN+U+rVV10 can choose the wrong magnetic order, or give one to a crystal that really has none.", "With a U, an order of the d orbitals can distort a crystal far more than it really does."], "caution": "Some of these results are doubtful; see the notes after them.", "structure": {"cell": {"a": 4.059, "b": 6.681, "c": 7.088, "alpha": 89.21, "beta": 89.88, "gamma": 89.1}, "sites": [["Li", "1a", 0, 0, 0], ["V", "1f", 0.5, 0, 0.5], ["I", "2i", 0.0008, 0.2388, 0.6546], ["I", "2i", 0.4902, 0.2429, 0.183]], "relaxed_in": "r²SCAN+U+rVV10 (U = 1 eV on V)", "starting_structure": "a calculated one from the Alexandria database"}, "values": {"electron_mass_mₑ": 3.9, "electron_masses_by_direction_mₑ": {"at 22° from [1−10]": 2.3, "at 16° from [01−1]": 5.0, "at 22° from [111]": 7.7}, "electron_mass_within_layers_mₑ": 4.1, "electron_density_of_states_mass_mₑ": 3.5, "effective_density_of_conduction_states_at_300_K_per_cm3": 1.6e+20, "conduction_bottom_at": "near k = (0.33, 0.38, 0.28)", "distance_to_the_next_conduction_band_of_its_spin_eV": 0.89, "distance_to_the_conduction_bottom_of_the_other_spin_eV": 1.39, "hole_mass_mₑ": 1.3, "hole_masses_by_direction_mₑ": {"along a": 0.51, "at 3° from the normal to the ac plane": 2.9, "at 3° from c": 17}, "hole_mass_within_layers_mₑ": 0.98, "hole_density_of_states_mass_mₑ": 2.0, "effective_density_of_valence_states_at_300_K_per_cm3": 6.9e+19, "valence_top_at": "zone-boundary point k = (0, 0, 0.5)", "distance_to_the_next_valence_band_of_its_spin_eV": 0.01, "distance_to_the_valence_top_of_the_other_spin_eV": 0.07}, "ground_state": {"method": "r²SCAN+U+rVV10", "program": "dft", "energy_above_hull_meV_per_atom": 9, "magnetic_order": "ferromagnetic", "kind_of_order_is_decided_in_this_method": false}, "notes_on_the_results": {"notes": ["Spin–orbit coupling, which is left out, takes much of r²SCAN+U+rVV10's gap, so the real masses may be far from these, and even several times lighter.", "HSE06 puts the conduction bottom at zone-boundary point k = (0.5, 0.5, 0.5), so the electrons' masses may differ from these.", "The gap of these bands, 0.65 eV, is well under HSE06's, 1.38, but HSE06 can overstate the gaps of such compounds, so either may be the nearer.", "The remaining notes are on the crystal's structure and ground state.", "The crystal's relaxation began in space group P2/m with 6 atoms in the primitive cell, and didn't keep that symmetry.", "The magnetic order is undecided, since the lowest states are too close to rank with confidence.", "The gap depends on the order: in r²SCAN+U+rVV10 and on the same k-points, another state, with opposed spins and no net moment, has a gap that is 0.07 eV wider."], "on_the_method": {"known_error": "We have no test on magnets or on bands as narrow as its electrons', whose masses depend strongly on the functional and the U, and whose real carriers often hop as small polarons."}}, "run_times": {"this_property": ["r²SCAN+U+rVV10 single point with band energies, 6 runs (6 atoms, 216 k-points, spin-polarised): from 19 s (bands at 128 k-points) to 32 s (bands at 320 k-points) on 16 vCPUs (Intel Xeon), summing to 2.5 min.", "BoltzTraP2, band interpolation and Boltzmann transport (6 atoms, 9 bands, 652 irreducible k-points): 10 s on 4 vCPUs (Intel Xeon).", "Together these used 40 vCPU-minutes."]}}